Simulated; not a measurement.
{"formula": "MgRu2Sn", "space_group": "P4/mmm", "property": "relaxed structure and formation energy", "method": {"name": "r²SCAN", "program": "dft", "known_error": "On alloys and other crystals with few anions or none in our tests, it missed measured formation enthalpies by 0.05 eV per atom and volumes by 1.5% on average. Its competing phases and elements may have used any of our builds. Put on one zero, their energies agreed within 0.13 meV per atom in nine of ten, but about one magnetic run in fifty ended in another state."}, "notes": ["A learned potential took the relaxation's first steps, and DFT finished it. No distortion of lower symmetry was looked for, except any that an order of spins or orbitals brings, so the crystal may be unstable against one.", "The values with spin–orbit coupling rest on a further run, with no atom moved and the spins started along c. All the others leave it out.", "The hull is built from a list of measured and predicted phases of these elements, in the same method. Most of those were relaxed by a learned potential and then loosely by DFT, which in a few left the potential's cell as it was.", "In our tests the cohesive energies of 22 transition metals missed by 0.4 eV per atom on average, and a compound carries its elements' errors in proportion.", "The states at the Fermi level are averaged over about 0.1 eV.", "The formation energy is relative to hcp Mg, hcp Ru and grey Sn.", "r²SCAN puts grey tin, the reference for Sn, about 0.1 eV per atom too far below white tin, the metal (against the real difference in Mehl et al., arXiv:2010.07168). So a metal's formation energy can be about 0.1 eV too high for each Sn atom, as our fit to measured intermetallics also finds, with a wide scatter. That changes its energy above the hull only where elemental Sn is a competing phase."], "caution": "Some of these results are doubtful; see the notes after them.", "structure": {"cell": {"a": 4.42, "c": 3.193}, "sites": [["Mg", "1a", 0, 0, 0], ["Ru", "2e", 0, 0.5, 0.5], ["Sn", "1c", 0.5, 0.5, 0]], "relaxed_in": "r²SCAN", "before_relaxation": {"source": "a calculated one from the Open Quantum Materials Database", "space_group": "P4/mmm", "cell": {"a": 4.459, "c": 3.219}, "sites": [["Mg", "1a", 0, 0, 0], ["Ru", "2e", 0, 0.5, 0.5], ["Sn", "1c", 0.5, 0.5, 0]]}}, "values": {"formation_energy_eV_per_atom": -0.082, "energy_above_hull_meV_per_atom": 80, "cohesive_energy_eV_per_atom": 4.47, "band_gap_eV": 0.0, "states_at_fermi_level_per_eV_per_atom": 0.91, "unenhanced_sommerfeld_coefficient_mJ_per_K2_per_mol_of_atoms": 2.15, "density_g_per_cm3": 9.19, "volume_Å3_per_atom": 15.59, "magnetic_order": "ferromagnetic", "kind_of_order_is_decided_in_this_method": false, "net_moment_μB_per_formula_unit": 0.39, "formation_energy_with_spin_orbit_eV_per_atom": -0.08, "band_gap_with_spin_orbit_eV": 0.0, "states_at_fermi_level_with_spin_orbit_per_eV_per_atom": 0.96, "dimensions_of_bonding": 3, "is_polar": false, "nearest_neighbours_Å": {"Mg–Ru": 2.73, "Ru–Sn": 2.73}, "neighbours": {"Mg": "8 Ru at 2.73 Å, 4 Sn at 3.13 Å and 2 Mg at 3.19 Å", "Ru": "4 Mg at 2.73 Å, 4 Sn at 2.73 Å and 6 Ru (4 at 3.13 and 2 at 3.19 Å)", "Sn": "8 Ru at 2.73 Å, 4 Mg at 3.13 Å and 2 Sn at 3.19 Å"}, "lowest_mixture_of_other_formulas": [{"formula": "MgRuSn", "space_group": "P4/nmm", "share_of_atoms": 0.75, "formation_energy_eV_per_atom": -0.215, "structure_is_from": "OQMD"}, {"formula": "Ru", "share_of_atoms": 0.25}], "energy_above_that_mixture_meV_per_atom": 80}, "notes_on_the_results": {"notes": ["Another structure of this formula, one from the Materials Project in space group Fm-3m, lies 38 meV per atom below the crystal. That structure has a formation energy of −0.120 eV per atom and 15.5 Å³ per atom, and is listed with 4 atoms in its primitive cell. On its own mesh of k-points, that structure's gap is zero in r²SCAN.", "The magnetic order is undecided, since the lowest states are too close to rank with confidence. DFT often gives a metal weak moments that the real one lacks, so this one's may not be real.", "Spin–orbit coupling takes its largest spin moment from 0.18 to 0.10 μB."]}, "run_times": {"relaxation_and_ground_state": ["The learned potential PET-MAD, first guess at the structure, which DFT may not use (4 atoms): 17 s on 4 vCPUs (AMD EPYC).", "r²SCAN single point, 10 runs: from 8 s (4 atoms, 504 k-points, light settings) to 37 s (8 atoms, 252 k-points, spin-polarised, light settings) on 4 vCPUs (Intel Xeon), summing to 3.5 min.", "r²SCAN relaxation (4 atoms, 588 k-points, spin-polarised, 4 steps): 21 s on 4 vCPUs (Intel Xeon).", "r²SCAN relaxation, 2 runs (4 atoms, 3,328 k-points): 12 s (5 steps) and 29 s (spin-polarised, 4 steps) on 16 vCPUs (Intel Xeon).", "r²SCAN single point with band energies (4 atoms, 3,328 k-points, bands at 328 k-points, spin-polarised): 18 s on 16 vCPUs (Intel Xeon).", "r²SCAN single point with density of states (4 atoms, 2,662 k-points, spin-polarised): 25 s on 16 vCPUs (Intel Xeon).", "r²SCAN+SOC single point with density of states (4 atoms, 2,662 k-points): 48 s on 16 vCPUs (Intel Xeon).", "Together these used 52 vCPU-minutes."]}}